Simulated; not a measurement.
{"formula": "ZnAs2O4", "space_group": "P2_1/c", "property": "point defect", "of": {"defect": "Zn on As's site", "site": ["As", "4e", 0.0094, 0.7267, 0.0906]}, "method": {"name": "r²SCAN+rVV10 supercell at one k-point, searched from several starting structures in PBEsol, corrected for its size, and set against HSE06's band edges", "program": "VASP 6.6.1, with our DFT code for the band edges and the permittivity, and pydefect 0.10.1 for the correction", "known_error": "This sort of defect wasn't checked systematically, but donors' levels deeper than 0.1 eV were 0.4 eV from measured ones on average, and anion vacancies' 0.6 eV, and localised holes were up to 0.8 eV too deep; formation energies were 0.5 eV off for Schottky and Frenkel pairs, nearly all in halides, and a like calculation of neutral oxygen vacancies was 0.8 eV off."}, "notes": ["Charges from +3 to −1 were calculated, in a supercell of 112 atoms whose images lie 10.0 Å apart. There, at one mean-value k-point, away from Γ, VASP relaxed 14 defect structures with PBEsol, and then, with r²SCAN+rVV10, the best at each charge that the defect held. A relaxation stops, often at its first step in the second functional, once it is predicted to gain under 4 meV more in the first or 8 meV in the second, and that gain is counted. One that runs out of steps may have up to 50 meV left. The size correction (after Kumagai and Oba) uses a static permittivity of 6.7 to 9.8 by axis. Of two sites it is on the one that is lowest at a charge of −1, by 0.27 eV in PBEsol. Its other charges were started only there, and on another site its levels may differ.", "The remaining notes are on the crystal's structure and ground state.", "The gap in r²SCAN+rVV10 is typically 20 to 30% too narrow, by our tests."], "caution": "Some of these results are doubtful; see the notes after them.", "values": {"host_band_gap_eV": 4.84, "stable_charges": [0, -1], "further_charges_may_be_stable": true, "transition_levels": [{"charges": "0/-1", "above_valence_band_eV": 1.42, "below_conduction_band_eV": 3.42, "kind": "hole localised at the defect"}], "formation_energy_with_fermi_level_at_valence_band_top_eV": {"0": 2.58, "-1": 4.0}, "formation_energy_with_fermi_level_in_mid_gap_eV": 1.58, "growth_for_these_energies": {"favours_the_defect": "most", "chemical_potentials_from_elements_at_0_K_eV": {"Zn": -1.6, "As": -0.63}, "in_equilibrium_with": ["solid Zn₇O₂(AsO₆)(AsO₄) (structure by analogy)"]}, "opposite_growth": {"chemical_potentials_from_elements_at_0_K_eV": {"Zn": -1.4, "As": 0.0}, "in_equilibrium_with": ["elemental As", "solid As₂O₃ from the Materials Project"], "adds_to_formation_energy_eV": 0.43}, "unpaired_electrons": {"0": 1, "-1": 0}}, "structure": {"cell": {"a": 4.531, "b": 4.989, "c": 17.469, "beta": 91.07}, "sites": [["Zn", "4e", 0.2452, 0.0122, 0.2487], ["As", "4e", 0.0094, 0.7267, 0.0906], ["As", "4e", 0.4926, 0.7175, 0.9068], ["O", "4e", 0.0093, 0.2346, 0.8091], ["O", "4e", 0.1097, 0.6204, 0.9117], ["O", "4e", 0.3915, 0.6295, 0.0836], ["O", "4e", 0.496, 0.2372, 0.6936]], "relaxed_in": "r²SCAN+rVV10", "starting_structure": "a measured one from the Crystallography Open Database"}, "ground_state": {"method": "r²SCAN+rVV10", "program": "our DFT code", "energy_above_hull_meV_per_atom": 0, "magnetic_order": "none"}, "notes_on_the_results": {"notes": ["Aligned by the mean electrostatic potential, HSE06's valence-band top lies 0.53 eV below r²SCAN+rVV10's, and its conduction-band bottom 0.38 eV above r²SCAN+rVV10's, whose gap is 3.93 eV with the supercell's settings. Unless it is said below, a deep level stays put while those edges move, so its depth changes by that edge's shift.", "At the level (0/−1) the hole is localised on and around one As (one with 3 O neighbours). Its energy is taken from the orbital that it empties, in the distorted cell with that orbital filled, since r²SCAN would spread it out, and moves with the valence-band top from r²SCAN to HSE06. In our tests holes that spread this far over their neighbours came out 0.2 to 0.3 eV too deep in a cell of the usual size. It isn't known whether the defect can turn positive, since no starting structure put a second hole into the first one's distortion.", "At a charge of −1, it has 3 O at 1.83 to 1.90 Å, where As had 3 O at 1.77 to 1.81 Å, and lies 0.6 Å off the site. At a charge of 0 the defect has the localised hole. 30% of its orbital is on one As, with 43% in all on three O and 6% on one Zn nearby. The As's 3 bonds to O, of 1.74 to 1.84 Å, shorten by between 0.05 and 0.08 Å. The As moves 0.19 Å relative to those neighbours.", "The following capture's numbers are only for information, and aren't settled, since the carrier is loosely trapped, and in GaN such a one's emission came out 0.8 eV too low. At a charge of 0 the defect can capture an electron from the conduction-band bottom, which frees 3.42 eV. The atoms then move, by 4.4 amu^½ Å in mass-weighted distance, and give 0.90 eV to phonons, so the emission peaks at 2.52 eV. Of that relaxation, 0.19 eV is the correction for the cell's size, mostly for the ions' polarisation beyond it. The motion and its forces are only those within the cell. By the forces that set off that motion, the phonons' mean energy is 67 meV, and so the Huang–Rhys factor is 14. That makes the band 0.58 eV wide at half its height in the cold, and 0.62 eV at 300 K. The two states' parabolas cross 1.8 eV up, which is the classical barrier to capture without light. Any error in HSE06's gap passes into these energies.", "By this method a hole also traps itself in the perfect crystal, by 0.39 eV, so no more than the rest of its depth binds it to the defect.", "With the Fermi level at the valence-band top, the formation energy is 3.59 eV at a charge of +1. By these runs that charge is never stable, and in a larger cell the defect may not keep it.", "O₂ is taken as no richer than at 1000 K and 1 bar, and all else is at 0 K. With the Fermi level less than 0.84 eV below the conduction-band bottom its energy is below zero, so it would form until it had pushed the Fermi level back.", "Only the nearest neighbours are listed, so longer bonds may be left out. HSE06 often makes so wide a gap too narrow, by a few tenths of an eV or, in the widest, by over 2 eV, so levels may lie further from one edge or both than is given, and one just inside the true gap may be missed. The edges' error also passes into the formation energies of charged states, and of those with a shallow or localised carrier.", "The remaining notes are on the crystal's structure and ground state.", "An estimate puts this formula's other structure higher. It rests on a stored DFT result in our DFT code's r²SCAN+D4, shifted by a fit to the scale of our DFT code's r²SCAN+rVV10. Only the shift depends on a structure that a learned potential relaxed."]}, "run_times": {"this_property": ["Our DFT code, r²SCAN single point, 2 runs (28 atoms): 12 s (24 k-points) and 58 s (96 k-points) on 4 vCPUs (Intel Xeon).", "Our DFT code, r²SCAN single point with band energies, 4 runs (28 atoms): from 17 s (50 k-points, bands at 4 k-points) to 98 s (24 k-points, bands at 32 k-points) on 4 vCPUs, summing to 4.3 min.", "Our DFT code, HSE06 single point with band energies (28 atoms, 18 k-points, bands at 2 k-points): 3.2 min on 16 vCPUs (Intel Xeon Platinum 8124M).", "Our DFT code, r²SCAN DFPT Γ-point phonons, permittivity and Born charges with their ground state (28 atoms, 24 k-points, further k-points of its own for the field's response): 3.6 min on 4 vCPUs (AMD EPYC).", "pydefect, finite-size charge corrections, 22 runs: 2 to 6 s each on 4 vCPUs (AMD EPYC), summing to 79 s.", "Its runs, timed or not, include those on the perfect crystal, and any on an element, but not those behind its hull of competing phases."]}}